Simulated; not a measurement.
{"formula": "Ta4Nb3Mn", "space_group": "P4/mmm", "property": "magnetic ground state among collinear orders", "method": {"name": "r²SCAN", "program": "dft", "known_error": "On metals of V to Ni other than oxides and halides in our tests, it told rightly whether a magnet has a net moment or is an antiferromagnet in 82 of 96, made strong magnets' net moments 14% too large on average, and gave moments to 13 of 22 that have no magnetic order. Its competing phases and elements may have used any of our builds. Put on one zero, their energies agreed within 0.13 meV per atom in nine of ten, but about one magnetic run in fifty ended in another state."}, "notes": ["The values leave out spin–orbit coupling."], "structure": {"cell": {"a": 3.21, "c": 13.234}, "sites": [["Ta", "2g", 0, 0, 0.1303], ["Ta", "2g", 0, 0, 0.388], ["Nb", "1c", 0.5, 0.5, 0], ["Nb", "2h", 0.5, 0.5, 0.2564], ["Mn", "1d", 0.5, 0.5, 0.5]], "relaxed_in": "r²SCAN", "starting_structure": "a calculated one from the Alexandria database"}, "values": {"magnetic_order": "none", "kind_of_order_is_decided_in_this_method": true, "net_moment_μB_per_formula_unit": 0.0}, "ground_state": {"method": "r²SCAN", "program": "dft", "energy_above_hull_meV_per_atom": 58}, "notes_on_the_results": {"notes": ["This is the lowest state found from 11 collinear starts. With the two compared states relaxed and with the full k-points, this state lies 37 meV per Mn below parallel spins."]}}